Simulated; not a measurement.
{"formula": "Li2AgRhF8", "space_group": "Cmmm", "property": "band gap", "method": {"name": "HSE06, without phonons or spin–orbit coupling", "program": "dft", "known_error": "In our one test on a magnet of a 4d or 5d metal HSE06's gap was about 2 eV wider than the measured one, and in 44 magnetic insulators of 3d metals it missed by 0.7 eV on average."}, "notes": ["Whether the gap is direct is judged in the zone of the magnetic cell, which is twice as large as the crystal's primitive cell and folds its bands.", "An atomic sphere holds only a third to three quarters of a 4d or 5d ion's spin.", "The remaining notes are on the crystal's structure and ground state.", "r²SCAN can choose the wrong magnetic order, or give one to a crystal that really has none."], "caution": "The crystal's structure or ground state is in some doubt; see the notes after the results.", "structure": {"cell": {"a": 6.508, "b": 6.517, "c": 6.712}, "sites": [["Li", "4k", 0, 0, 0.2318], ["Ag", "2b", 0.5, 0, 0], ["Rh", "2c", 0.5, 0, 0.5], ["F", "4g", 0.1878, 0, 0], ["F", "4h", 0.2096, 0, 0.5], ["F", "8n", 0, 0.2999, 0.2886]], "relaxed_in": "r²SCAN", "starting_structure": "a calculated one from the Alexandria database"}, "values": {"band_gap_eV": 2.06, "gap_type": "direct", "least_direct_gap_eV": 2.06, "sizes_of_the_largest_moments_within_atomic_spheres_μB": {"Rh": 0.61, "Ag": 0.59, "F": 0.11}}, "ground_state": {"method": "r²SCAN", "program": "dft", "energy_above_hull_meV_per_atom": 31, "band_gap_eV": 0.3, "magnetic_order": "antiferromagnetic"}, "notes_on_the_results": {"notes": ["The remaining notes are on the crystal's structure and ground state.", "In its magnetic order, a distortion shifts atoms by up to 0.01 Å, which is averaged out in the structure that is given.", "The ground state leaves out spin–orbit coupling, which is strong on Rh, and can change or remove the moments, and with them the order and any gap."]}, "run_times": {"this_property": ["HSE06 single point with band energies (24 atoms, 30 k-points, bands at 9 k-points, spin-polarised): 74 s on 16 vCPUs (Intel Xeon)."]}}